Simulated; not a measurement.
{"formula": "SrHg2O2Cl2", "space_group": "P2_1/c", "property": "point defect", "of": {"defect": "Pr on Hg's site", "site": ["Hg", "4e", 0.397, 0.6696, 0.3658]}, "method": {"name": "HSE06 supercell at one k-point, with the atoms held where r²SCAN left them after a search in PBEsol, and corrected for its size, with the 4f electrons of Pr held in the core, as many as Pr³⁺ has", "program": "VASP 6.6.1, with our DFT code for the band gap and the permittivities, and pydefect 0.10.1 for the correction", "known_error": "This sort of defect wasn't checked systematically, but donors' levels deeper than 0.1 eV were 0.3 eV from measured ones on average, and anion vacancies' 0.5 eV; any level at which the 4f shell of Pr gains or loses an electron is missing, and so is any charge that needs one."}, "notes": ["Charges from +1 to −1 were calculated, in a supercell of 56 atoms whose images lie 10.9 Å apart. There, at one mean-value k-point, away from Γ, VASP relaxed twelve defect structures with PBEsol, and then, with r²SCAN, the best at each charge that the defect held. A relaxation stops, often at its first step in the second functional, once it is predicted to gain under 4 meV more in the first or 8 meV in the second, and that gain is counted. One that runs out of steps may have up to 50 meV left. The size correction (after Kumagai and Oba) uses a static permittivity of 9.7 to 10.9 by axis. Of two sites it is on the one that is lowest at a charge of +1, by 0.57 eV in PBEsol. Its other charges were started only there, and on another site its levels may differ.", "This Pr has its usual valence at a charge of +1, so at −1 the last electrons may be trapped on the host's atoms beside it. Only the nearest neighbours are listed, so longer bonds may be left out.", "The remaining notes are on the crystal's structure and ground state.", "The gap in r²SCAN is typically 20 to 30% too narrow, by our tests."], "caution": "Some of these results are doubtful; see the notes after them.", "structure": {"cell": {"a": 8.297, "b": 7.103, "c": 11.597, "beta": 122.32}, "sites": [["Sr", "4e", 0.1523, 0.1236, 0.3752], ["Hg", "4e", 0.233, 0.5629, 0.6051], ["Hg", "4e", 0.397, 0.6696, 0.3658], ["O", "4e", 0.1522, 0.6827, 0.7288], ["O", "4e", 0.3266, 0.0767, 0.9972], ["Cl", "4e", 0.0924, 0.1777, 0.6273], ["Cl", "4e", 0.4572, 0.6024, 0.1137]], "relaxed_in": "r²SCAN", "starting_structure": "a calculated one from the Materials Project"}, "values": {"host_band_gap_eV": 3.08, "stable_charges": null, "transition_levels": [{"charges": "+1/-1", "above_valence_band_eV": null, "below_conduction_band_eV": null}]}, "ground_state": {"method": "r²SCAN", "program": "our DFT code", "energy_above_hull_meV_per_atom": 0, "magnetic_order": "none"}, "notes_on_the_results": {"notes": ["VASP then ran HSE06 on three of the defect's structures and on the perfect cell, with the atoms held. Those are the states that were stable in r²SCAN or might become so, and the hybrid hasn't tested any other charge. The valence-band top is the perfect cell's highest level, moved by r²SCAN's step from its k-point to the true top, and the gap of 3.1 eV is HSE06's by our DFT code. These values leave out spin–orbit coupling, which narrows the ground state's gap by 0.03 eV.", "As the Fermi level rises through the gap, the defect's charge seems to go from +1 to −1. (+1/−1) isn't settled: at a charge of 0, the study in r²SCAN, with self-interaction taken out, traps its electron, and the hybrid binds it less than that study does, and by under 0.6 eV if at all, on a structure from that study. Whatever that state's energy, the charges +1 and −1 cross 3.02 eV above the valence-band top and 0.06 eV below the conduction-band bottom, so the donor level is at least that deep. The charge of −1 may not be stable at all, since the state at a charge of 0 may lie lower.", "Counting from the valence-band top, the study from r²SCAN's energies, in the same gap, has (+1/0) at 2.71 eV. That study's energy at a charge of 0 isn't plain r²SCAN's, whose self-interaction tends to spread a carrier. The trapped electron's energy is taken from its orbital, as calculated in the same structure without that carrier. Not all of that study's levels are settled.", "At a charge of +1, it has 3 O at 2.32 to 2.38 Å and 3 Cl at 2.96 to 3.02 Å, where Hg had 2 O at 2.08 Å and 1 Cl at 3.10 Å, and lies 0.3 Å off the site. At a charge of −1, it has 3 O at 2.33 to 2.39 Å and 4 Cl at 2.87 to 3.12 Å, where Hg had 3 O at 2.07 to 2.58 Å and 2 Cl at 3.10 to 3.27 Å.", "With self-interaction taken out, the study in r²SCAN traps an electron 0.38 eV from the conduction-band bottom, at a charge of 0. Methods can differ by half an eV or more on such a carrier, even on one structure.", "The 4f electrons of Pr are held in the core, so any band edge, level or trapping that they would bring is left out. At a charge of −1 the extra electrons spread widely from each of the search's usual starting structures that settled in PBEsol, whose conduction band lies too low. So four distorted starting structures were relaxed again at a k-point where that band lies 0.51 eV higher. The lowest structure that kept those electrons localised was relaxed in r²SCAN at the usual k-point, and kept them there too.", "These further numbers aren't settled. A state at a charge of 0 isn't counted, since a carrier is bound less than in r²SCAN with its self-interaction taken out. If it is counted, then by HSE06's own states, at +1, 0 and −1, (+1/0) lies 0.02 eV inside the conduction band.", "No starting structure put a second electron into the first one's distortion, so a state with two may lie lower than any here, which would deepen its level or add one.", "HSE06 often makes so wide a gap too narrow, by a few tenths of an eV or, in the widest, by over 2 eV, so levels may lie further from one edge or both than is given, and one just inside the true gap may be missed."]}, "run_times": {"this_property": ["Our DFT code, r²SCAN single point (28 atoms, 18 k-points): 21 s on 4 vCPUs (Intel Xeon).", "Our DFT code, HSE06 single point with band energies (28 atoms, 18 k-points, bands at 1 k-point): 3.6 min on 32 vCPUs (Intel Xeon).", "Our DFT code, r²SCAN single point with band energies (28 atoms, 36 k-points, bands at 4 k-points): 13 s on 16 vCPUs (AMD EPYC).", "Our DFT code, r²SCAN DFPT Γ-point phonons, permittivity and Born charges with their ground state (28 atoms, 36 k-points, further k-points of its own for the field's response): 4.4 min on 16 vCPUs (Intel Xeon).", "pydefect, finite-size charge corrections, 17 runs: 2 to 4 s each on 4 vCPUs, summing to 40 s.", "Its runs, timed or not, include those on the perfect crystal, and the semilocal search for the defect's structures."]}}